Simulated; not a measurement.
{"formula": "Ga2O3", "space_group": "R-3c", "property": "point defect", "of": {"defect": "interstitial Ga"}, "method": {"name": "r²SCAN supercell at one k-point, searched from several starting structures in PBEsol, corrected for its size, and set against HSE06's band edges, with the energies of the states that are stable or nearly so from a larger supercell of 190 atoms", "program": "VASP 6.6.1, with our DFT code for the band edges and the permittivity, and pydefect 0.10.1 for the correction", "known_error": "This sort of defect wasn't checked systematically, but donors' levels deeper than 0.1 eV were 0.4 eV from measured ones on average, and anion vacancies' 0.6 eV; formation energies were 0.5 eV off for Schottky and Frenkel pairs, nearly all in halides, and a like calculation of neutral oxygen vacancies was 0.8 eV off; those tests had no larger supercell."}, "notes": ["Charges from +3 to +1 were calculated, in a supercell of 80 atoms whose images lie 10.0 Å apart. There, at one mean-value k-point, away from Γ, VASP relaxed seven defect structures with PBEsol, and then, with r²SCAN, the best at each charge that the defect held. A relaxation stops, often at its first step in the second functional, once it is predicted to gain under 4 meV more in the first or 8 meV in the second, and that gain is counted. One that runs out of steps may have up to 50 meV left. The size correction (after Kumagai and Oba) uses a static permittivity of 12.3 to 18.0 by axis.", "The remaining notes are on the crystal's structure and ground state.", "The measured crystal that matches it was made under high pressure, and may be only metastable at normal pressure.", "A real form can lie above another if it is made at high pressure or temperature. DFT can also misrank two forms, as r²SCAN puts rutile above anatase, and hcp Co above bcc.", "The gap in r²SCAN is typically 20 to 30% too narrow, by our tests."], "caution": "Some of these results are doubtful; see the notes after them.", "values": {"host_band_gap_eV": 4.62, "stable_charges": [3, 2], "further_charges_may_be_stable": true, "transition_levels": [{"charges": "+3/+2", "above_valence_band_eV": null, "below_conduction_band_eV": null}], "formation_energy_with_fermi_level_at_valence_band_top_eV": {"+3": -6.45, "+2": null}, "formation_energy_with_fermi_level_in_mid_gap_eV": 0.48, "growth_for_these_energies": {"favours_the_defect": "most", "chemical_potentials_from_elements_at_0_K_eV": {"Ga": -0.27}, "in_equilibrium_with": ["solid GaO from our own calculations"]}, "opposite_growth": {"chemical_potentials_from_elements_at_0_K_eV": {"Ga": -3.52}, "in_equilibrium_with": ["O₂ gas at 1000 K and 1 bar"], "adds_to_formation_energy_eV": 3.25}, "unpaired_electrons": {"+3": 0, "+2": 1}}, "structure": {"cell": {"a": 4.985, "c": 13.441}, "sites": [["Ga", "12c", 0, 0, 0.1446], ["O", "18e", 0.3036, 0, 0.25]], "relaxed_in": "r²SCAN", "starting_structure": "a measured one from the Crystallography Open Database"}, "ground_state": {"method": "r²SCAN", "program": "our DFT code", "energy_above_hull_meV_per_atom": 18, "magnetic_order": "none"}, "notes_on_the_results": {"notes": ["Aligned by the mean electrostatic potential, HSE06's valence-band top lies 0.80 eV below r²SCAN's, and its conduction-band bottom 0.27 eV above r²SCAN's, whose gap is 3.55 eV with the supercell's settings. Unless it is said below, a deep level stays put while those edges move, so its depth changes by that edge's shift.", "With r²SCAN, VASP also relaxed the states that are stable or nearly so in a larger supercell, of 190 atoms whose images lie 13.3 Å apart, and corrected them likewise. That changed their energies by +0.13 eV at +3 and −0.05 eV at +2 with the electron trapped. The results include those changes, while the structures, the relaxation that follows a capture and any other state's energy are the first cell's. Counting from the valence-band top, the first cell alone gave (+3/+2) at 4.48 eV; (+2/+1) not settled; (+1/0) not settled. Not all of that is settled. A still larger cell might move (+3/+2) and the formation energy by up to as much again, either way.", "It isn't known whether the defect can turn negative.", "At a charge of +3, it has 6 O at 1.96 Å. At a charge of +2 the defect has the localised electron. It is shared by two Ga, which close from 2.41 to 2.26 Å and hold 27% and 15% of its orbital.", "From its element at 0 K, whatever else that would form, it costs 0.27 eV less.", "The following capture's numbers are only for information, and aren't settled, since the energy of one of its two charges isn't. At a charge of +2 the defect can capture a hole from the valence-band top, which frees 4.30 eV. The atoms then move, by 3.0 amu^½ Å in mass-weighted distance, and give 2.15 eV to phonons, so the emission peaks at 2.15 eV. Of that relaxation, 0.48 eV is the correction for the cell's size, mostly for the ions' polarisation beyond it. The motion and its forces are only those within the cell. By the forces that set off that motion, the phonons' mean energy is 56 meV, and so the Huang–Rhys factor is 38. That makes the band 0.82 eV wide at half its height in the cold, and 0.92 eV at 300 K. The two states' parabolas cross 0.54 eV up, which is the classical barrier to capture without light. Any error in HSE06's gap passes into these energies.", "At a charge of +2 the electron is loosely trapped. In our tests such ones came out up to 1.1 eV deeper than in HSE06, so that charge's energy and levels aren't settled. Whether a charge more negative than +2 is stable isn't known, since that turns on an energy that this method can't give.", "These numbers aren't settled, and are only for information. With the Fermi level at the valence-band top, the formation energy came out at −2.15 eV at a charge of +2, 2.40 eV or less at +1 and 7.00 eV or less at 0. A bound isn't a run's energy, but that of the next charge with a weakly bound carrier added. A localised carrier's energy is from an orbital of the distorted cell without it, and moves with its band edge from r²SCAN to HSE06. Counted from the valence-band top, the runs put the level (+3/+2) at 4.30 eV.", "O₂ is taken as no richer than at 1000 K and 1 bar, and all else is at 0 K. With the Fermi level less than 2.15 eV above the valence-band top its energy is below zero, so it would form until it had pushed the Fermi level back.", "The size correction reaches 1.7 eV in the first supercell, so the energy at a charge of +3 is less sure. Only the nearest neighbours are listed, so longer bonds may be left out. HSE06 often makes so wide a gap too narrow, by a few tenths of an eV or, in the widest, by over 2 eV, so levels may lie further from one edge or both than is given, and one just inside the true gap may be missed. The edges' error also passes into the formation energies of charged states, and of those with a shallow or localised carrier.", "The remaining notes are on the crystal's structure and ground state.", "The crystal lies 18 meV per atom above another structure of this formula, a measured one (COD 2004987) in space group C2/m."]}, "run_times": {"this_property": ["Our DFT code, r²SCAN single point (10 atoms, 98 k-points): 4 s on 4 vCPUs (AMD EPYC).", "Our DFT code, HSE06 single point with band energies (10 atoms, 4×4×4 k-mesh, bands at 1 k-point): 14 s on 16 vCPUs (AMD EPYC).", "Our DFT code, r²SCAN single point with band energies (10 atoms, 6×6×6 k-mesh, bands at 4 k-points): 6 s on 4 vCPUs (AMD EPYC).", "Our DFT code, r²SCAN DFPT Γ-point phonons, permittivity and Born charges with their ground state (10 atoms, 98 k-points, 98-point k-mesh for the density and further k-points of its own for the field's response): 11 s on 16 vCPUs (AMD EPYC).", "pydefect, finite-size charge corrections, 14 runs: 2 to 4 s each on 4 vCPUs, summing to 36 s.", "Its runs, timed or not, include those on the perfect crystal, and any on an element, but not those behind its hull of competing phases."]}}